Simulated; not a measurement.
{"formula": "KNa2P3O9", "space_group": "P-1", "property": "spin–orbit splittings at the band edges", "method": {"name": "r²SCAN with spin–orbit coupling", "program": "dft", "known_error": "In our tests on 11 semiconductors with no atom heavier than tellurium, r²SCAN's split-off energies were typically 5% under the measured ones (in Carrier and Wei, arXiv:cond-mat/0403409), while its gaps are usually too narrow, and its spin splittings have had only one test against measurement (Sakano et al., arXiv:1205.3005)."}, "notes": ["The bands, and so the gap, were made self-consistent with spin–orbit coupling, with no atom moved.", "The crystal has an inversion, which with time reversal keeps every level twofold, so no band's spins are split.", "Coordinates of k are in the reciprocal axes of the conventional cell.", "The remaining notes are on the crystal's structure and ground state.", "The gap in r²SCAN is typically 20 to 30% too narrow, by our tests."], "structure": {"cell": {"a": 6.728, "b": 6.878, "c": 9.449, "alpha": 86.91, "beta": 70.04, "gamma": 75.55}, "sites": [["K", "2i", 0.1588, 0.4648, 0.1628], ["Na", "2i", 0.2274, 0.9273, 0.8294], ["Na", "2i", 0.2851, 0.2166, 0.4869], ["P", "2i", 0.237, 0.7448, 0.4763], ["P", "2i", 0.2931, 0.9547, 0.1942], ["P", "2i", 0.3746, 0.3877, 0.7811], ["O", "2i", 0.0623, 0.6496, 0.5671], ["O", "2i", 0.1492, 0.8723, 0.3503], ["O", "2i", 0.1576, 0.0042, 0.0963], ["O", "2i", 0.248, 0.2659, 0.7386], ["O", "2i", 0.2583, 0.5785, 0.8697], ["O", "2i", 0.3326, 0.867, 0.548], ["O", "2i", 0.3943, 0.1067, 0.2294], ["O", "2i", 0.4317, 0.5682, 0.3662], ["O", "2i", 0.479, 0.7483, 0.1264]], "relaxed_in": "r²SCAN", "starting_structure": "a measured one from the Crystallography Open Database"}, "values": {"r²SCAN_gap_without_the_coupling_eV": 6.03, "r²SCAN_gap_with_the_coupling_eV": 6.03, "valence_top_at": "zone-boundary point k = (0.5, 0.5, 0)", "conduction_bottom_at": "Γ", "valence_spin_splitting_meV": 0, "valence_spin_splitting_coefficient_α_eV_Å": 0, "conduction_spin_splitting_meV": 0, "conduction_spin_splitting_coefficient_α_eV_Å": 0}, "ground_state": {"method": "r²SCAN", "program": "dft", "energy_above_hull_meV_per_atom": 1, "magnetic_order": "none"}, "notes_on_the_results": {"notes": ["Without the coupling, neither edge is a threefold level that lies clear of the other bands, so no split-off energy is given."]}, "run_times": {"this_property": ["r²SCAN+SOC single point with band energies (30 atoms, 24 k-points, with a search for the band edges over many further k-points): 33 s on 16 vCPUs (AMD EPYC)."]}}